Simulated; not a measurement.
{"series": "on several surfaces: Ti(OiPr)₄ dissociates at its bond to OiPr", "what_changes": "the surface", "about": "These values are gathered from the members' own records, and the series may have further members that aren't given here. A pair of members is compared in the methods that have both. The methods disagree on it if two put it in opposite orders, each by more than any stated margin, and it's otherwise too close to tell if one is within that margin. Signs are counted likewise. A percentage is null where the mean size is within the margin. Agreement between methods doesn't show that they're right.", "quantities": [{"quantity": "the barrier from the lowest earlier minimum on the surface to the saddle, in eV", "methods_and_checks": [{"for": ["bare Ge(100), with buckled dimers (p(2×2))", "bare anatase TiO₂(101)", "bare monoclinic HfO₂(-111)", "bare wurtzite ZnO(10-10)"], "about": "Plane-wave PAW DFT on slabs in the DFT code, with no zero-point terms. A learned potential proposed the structures, r²SCAN+rVV10 converged them, and any other method is a single point on those. This sort of step missed our check against measurements. Against 2 measured activation energies of water's and methanol's sticking on Si(001), with zero-point terms added, r²SCAN+rVV10 was off by 0.45 eV on average (123% of their mean size), and too low in each. On the same structures the error was 0.27 eV (74%) in HSE06-D3(BJ), 0.33 eV (92%) in rev-vdW-DF2, 0.15 eV (40%) in RPBE. An apparent activation energy of sticking is only a rough measure of the saddle's energy from the gas. No precursor was checked. RPBE has no dispersion term, so can put a state that dispersion binds, as it does a large adsorbed molecule, far too high. The methods' agreement is therefore also counted without it."}, {"for": ["bare TiN(100)"], "about": "Plane-wave PAW DFT on slabs in the DFT code, with no zero-point terms. A learned potential proposed the structures, r²SCAN+rVV10 converged them, and any other method is a single point on those. This sort of step missed our check against measurements. Against 10 barriers from the gas to the dissociation of H₂, CH₄ and NH₃ on elemental metals, derived from experiments, r²SCAN+rVV10 was off by 0.34 eV on average (55% of their mean size), and too low in 9. Of 24 differences over 0.3 eV between those cases, r²SCAN+rVV10 had the right sign in 24, and was off by 0.26 eV (35%) on average. Most of the references are for a rigid face, where ours relaxes. That of H₂ on Ru is on the way in from the gas, where ours is a later saddle. No precursor was checked. RPBE has no dispersion term, so can put a state that dispersion binds, as it does a large adsorbed molecule, far too high. The methods' agreement is therefore also counted without it."}], "members": [{"member": "bare Ge(100), with buckled dimers (p(2×2))", "note": "Its own record lists a doubt.", "r²SCAN+rVV10": 0.23, "HSE06-D3(BJ)": 0.19, "rev-vdW-DF2": 0.28, "RPBE": 0.21}, {"member": "bare TiN(100)", "note": "Its own record lists a doubt.", "r²SCAN+rVV10": 1.73, "rev-vdW-DF2": 1.64, "RPBE": 1.56}, {"member": "bare anatase TiO₂(101)", "note": "Only a later part of the step has a saddle."}, {"member": "bare monoclinic HfO₂(-111)", "note": "A path with no barrier was found."}, {"member": "bare wurtzite ZnO(10-10)", "note": "Its own record lists a doubt.", "r²SCAN+rVV10": 0.9, "HSE06-D3(BJ)": 0.96, "rev-vdW-DF2": 0.81, "RPBE": 0.59, "ωB97M-V": 0.87}], "agreement": {"margin": 0.03, "all methods but RPBE": {"on_each_member's_sign": {"agree": 3, "disagree": 0}, "on_each_pair's_order": {"agree": 3, "disagree": 0}}, "all methods": {"on_each_member's_sign": {"agree": 3, "disagree": 0}, "on_each_pair's_order": {"agree": 3, "disagree": 0}}, "rev-vdW-DF2 against r²SCAN+rVV10": {"on_each_member's_sign": {"agree": 3, "disagree": 0}, "on_each_pair's_order": {"agree": 3, "disagree": 0}, "mean_difference": -0.0433, "mean_absolute_difference_as_percent_of_the_mean_size": 8.0, "mean_absolute_difference_in_changes_between_members_as_percent_of_their_mean_size": 9.3}, "HSE06-D3(BJ) against r²SCAN+rVV10": {"on_each_member's_sign": {"agree": 2, "disagree": 0}, "on_each_pair's_order": {"agree": 1, "disagree": 0}, "mean_difference": 0.01, "mean_absolute_difference_as_percent_of_the_mean_size": 8.8, "mean_absolute_difference_in_changes_between_members_as_percent_of_their_mean_size": 14.9}, "RPBE against r²SCAN+rVV10": {"on_each_member's_sign": {"agree": 3, "disagree": 0}, "on_each_pair's_order": {"agree": 3, "disagree": 0}, "mean_difference": -0.167, "mean_absolute_difference_as_percent_of_the_mean_size": 17.5, "mean_absolute_difference_in_changes_between_members_as_percent_of_their_mean_size": 19.3}}}, {"quantity": "the largest rise on the whole way from the reactants to the products, any desorption included, in eV", "methods_and_checks": [{"for": ["bare Ge(100), with buckled dimers (p(2×2))", "bare anatase TiO₂(101)", "bare monoclinic HfO₂(-111)", "bare wurtzite ZnO(10-10)"], "about": "Plane-wave PAW DFT on slabs in the DFT code, with no zero-point terms. A learned potential proposed the structures, r²SCAN+rVV10 converged them, and any other method is a single point on those. This sort of step missed our check against measurements. Against 2 measured activation energies of water's and methanol's sticking on Si(001), with zero-point terms added, r²SCAN+rVV10 was off by 0.45 eV on average (123% of their mean size), and too low in each. On the same structures the error was 0.27 eV (74%) in HSE06-D3(BJ), 0.33 eV (92%) in rev-vdW-DF2, 0.15 eV (40%) in RPBE. An apparent activation energy of sticking is only a rough measure of the saddle's energy from the gas. No precursor was checked. RPBE has no dispersion term, so can put a state that dispersion binds, as it does a large adsorbed molecule, far too high. The methods' agreement is therefore also counted without it."}, {"for": ["bare TiN(100)"], "about": "Plane-wave PAW DFT on slabs in the DFT code, with no zero-point terms. A learned potential proposed the structures, r²SCAN+rVV10 converged them, and any other method is a single point on those. This sort of step missed our check against measurements. Against 10 barriers from the gas to the dissociation of H₂, CH₄ and NH₃ on elemental metals, derived from experiments, r²SCAN+rVV10 was off by 0.34 eV on average (55% of their mean size), and too low in 9. Of 24 differences over 0.3 eV between those cases, r²SCAN+rVV10 had the right sign in 24, and was off by 0.26 eV (35%) on average. Most of the references are for a rigid face, where ours relaxes. That of H₂ on Ru is on the way in from the gas, where ours is a later saddle. No precursor was checked. RPBE has no dispersion term, so can put a state that dispersion binds, as it does a large adsorbed molecule, far too high. The methods' agreement is therefore also counted without it."}], "members": [{"member": "bare Ge(100), with buckled dimers (p(2×2))", "note": "Its own record lists a doubt.", "r²SCAN+rVV10": 0.23, "HSE06-D3(BJ)": 0.19, "rev-vdW-DF2": 0.28, "RPBE": 0.62}, {"member": "bare TiN(100)", "note": "Its own record lists a doubt.", "r²SCAN+rVV10": 1.73, "rev-vdW-DF2": 1.64, "RPBE": 1.59}, {"member": "bare anatase TiO₂(101)", "note": "Only a later part of the step has a saddle."}, {"member": "bare monoclinic HfO₂(-111)", "note": "A path with no barrier was found. The rise from the adsorbed complex is unknown."}, {"member": "bare wurtzite ZnO(10-10)", "note": "Its own record lists a doubt.", "r²SCAN+rVV10": 0.9, "HSE06-D3(BJ)": 0.96, "rev-vdW-DF2": 0.81, "RPBE": 0.59, "ωB97M-V": 0.87}], "agreement": {"margin": 0.03, "all methods but RPBE": {"on_each_member's_sign": {"agree": 3, "disagree": 0}, "on_each_pair's_order": {"agree": 3, "disagree": 0}}, "all methods": {"on_each_member's_sign": {"agree": 3, "disagree": 0}, "on_each_pair's_order": {"agree": 2, "disagree": 0, "too_close_to_tell": 1}}, "rev-vdW-DF2 against r²SCAN+rVV10": {"on_each_member's_sign": {"agree": 3, "disagree": 0}, "on_each_pair's_order": {"agree": 3, "disagree": 0}, "mean_difference": -0.0433, "mean_absolute_difference_as_percent_of_the_mean_size": 8.0, "mean_absolute_difference_in_changes_between_members_as_percent_of_their_mean_size": 9.3}, "HSE06-D3(BJ) against r²SCAN+rVV10": {"on_each_member's_sign": {"agree": 2, "disagree": 0}, "on_each_pair's_order": {"agree": 1, "disagree": 0}, "mean_difference": 0.01, "mean_absolute_difference_as_percent_of_the_mean_size": 8.8, "mean_absolute_difference_in_changes_between_members_as_percent_of_their_mean_size": 14.9}, "RPBE against r²SCAN+rVV10": {"on_each_member's_sign": {"agree": 3, "disagree": 0}, "on_each_pair's_order": {"agree": 2, "disagree": 0, "too_close_to_tell": 1}, "mean_difference": -0.02, "mean_absolute_difference_as_percent_of_the_mean_size": 29.4, "mean_absolute_difference_in_changes_between_members_as_percent_of_their_mean_size": 46.7}}}, {"quantity": "the saddle's energy from the gas, in eV", "methods_and_checks": [{"for": ["bare Ge(100), with buckled dimers (p(2×2))", "bare anatase TiO₂(101)", "bare monoclinic HfO₂(-111)", "bare wurtzite ZnO(10-10)"], "about": "Plane-wave PAW DFT on slabs in the DFT code, with no zero-point terms. A learned potential proposed the structures, r²SCAN+rVV10 converged them, and any other method is a single point on those. This sort of step missed our check against measurements. Against 2 measured activation energies of water's and methanol's sticking on Si(001), with zero-point terms added, r²SCAN+rVV10 was off by 0.45 eV on average (123% of their mean size), and too low in each. On the same structures the error was 0.27 eV (74%) in HSE06-D3(BJ), 0.33 eV (92%) in rev-vdW-DF2, 0.15 eV (40%) in RPBE. An apparent activation energy of sticking is only a rough measure of the saddle's energy from the gas. No precursor was checked. RPBE has no dispersion term, so can put a state that dispersion binds, as it does a large adsorbed molecule, far too high. The methods' agreement is therefore also counted without it."}, {"for": ["bare TiN(100)"], "about": "Plane-wave PAW DFT on slabs in the DFT code, with no zero-point terms. A learned potential proposed the structures, r²SCAN+rVV10 converged them, and any other method is a single point on those. This sort of step missed our check against measurements. Against 10 barriers from the gas to the dissociation of H₂, CH₄ and NH₃ on elemental metals, derived from experiments, r²SCAN+rVV10 was off by 0.34 eV on average (55% of their mean size), and too low in 9. Of 24 differences over 0.3 eV between those cases, r²SCAN+rVV10 had the right sign in 24, and was off by 0.26 eV (35%) on average. Most of the references are for a rigid face, where ours relaxes. That of H₂ on Ru is on the way in from the gas, where ours is a later saddle. No precursor was checked. RPBE has no dispersion term, so can put a state that dispersion binds, as it does a large adsorbed molecule, far too high. The methods' agreement is therefore also counted without it."}], "members": [{"member": "bare Ge(100), with buckled dimers (p(2×2))", "note": "Its own record lists a doubt.", "r²SCAN+rVV10": -1.63, "HSE06-D3(BJ)": -1.83, "rev-vdW-DF2": -1.21, "RPBE": 0.62}, {"member": "bare TiN(100)", "note": "Its own record lists a doubt.", "r²SCAN+rVV10": -2.78, "rev-vdW-DF2": -2.15, "RPBE": 1.59}, {"member": "bare anatase TiO₂(101)", "note": "Only a later part of the step has a saddle."}, {"member": "bare monoclinic HfO₂(-111)", "note": "A path with no barrier was found."}, {"member": "bare wurtzite ZnO(10-10)", "note": "Its own record lists a doubt.", "r²SCAN+rVV10": -2.85, "HSE06-D3(BJ)": -2.82, "rev-vdW-DF2": -2.24, "RPBE": 0.33, "ωB97M-V": -2.97}], "agreement": {"margin": 0.03, "all methods but RPBE": {"on_each_member's_sign": {"agree": 3, "disagree": 0}, "on_each_pair's_order": {"agree": 3, "disagree": 0}}, "all methods": {"on_each_member's_sign": {"agree": 0, "disagree": 3}, "on_each_pair's_order": {"agree": 2, "disagree": 1}}, "rev-vdW-DF2 against r²SCAN+rVV10": {"on_each_member's_sign": {"agree": 3, "disagree": 0}, "on_each_pair's_order": {"agree": 3, "disagree": 0}, "mean_difference": 0.553, "mean_absolute_difference_as_percent_of_the_mean_size": 22.9, "mean_absolute_difference_in_changes_between_members_as_percent_of_their_mean_size": 17.2}, "HSE06-D3(BJ) against r²SCAN+rVV10": {"on_each_member's_sign": {"agree": 2, "disagree": 0}, "on_each_pair's_order": {"agree": 1, "disagree": 0}, "mean_difference": -0.085, "mean_absolute_difference_as_percent_of_the_mean_size": 5.1, "mean_absolute_difference_in_changes_between_members_as_percent_of_their_mean_size": 18.9}, "RPBE against r²SCAN+rVV10": {"on_each_member's_sign": {"agree": 0, "disagree": 3}, "on_each_pair's_order": {"agree": 2, "disagree": 1}, "mean_difference": 3.27, "mean_absolute_difference_as_percent_of_the_mean_size": 135.0, "mean_absolute_difference_in_changes_between_members_as_percent_of_their_mean_size": 173.8}}}, {"quantity": "the adsorption energy, in eV", "methods_and_checks": [{"for": ["bare Ge(100), with buckled dimers (p(2×2))", "bare anatase TiO₂(101)", "bare monoclinic HfO₂(-111)", "bare wurtzite ZnO(10-10)"], "about": "Plane-wave PAW DFT on slabs in the DFT code, with no zero-point terms. A learned potential proposed the structures, r²SCAN+rVV10 converged them, and any other method is a single point on those. This sort of step missed our check against measurements. Against 2 measured activation energies of water's and methanol's sticking on Si(001), with zero-point terms added, r²SCAN+rVV10 was off by 0.45 eV on average (123% of their mean size), and too low in each. On the same structures the error was 0.27 eV (74%) in HSE06-D3(BJ), 0.33 eV (92%) in rev-vdW-DF2, 0.15 eV (40%) in RPBE. An apparent activation energy of sticking is only a rough measure of the saddle's energy from the gas. No precursor was checked. RPBE has no dispersion term, so can put a state that dispersion binds, as it does a large adsorbed molecule, far too high. The methods' agreement is therefore also counted without it."}, {"for": ["bare TiN(100)"], "about": "Plane-wave PAW DFT on slabs in the DFT code, with no zero-point terms. A learned potential proposed the structures, r²SCAN+rVV10 converged them, and any other method is a single point on those. This sort of step missed our check against measurements. Against 10 barriers from the gas to the dissociation of H₂, CH₄ and NH₃ on elemental metals, derived from experiments, r²SCAN+rVV10 was off by 0.34 eV on average (55% of their mean size), and too low in 9. Of 24 differences over 0.3 eV between those cases, r²SCAN+rVV10 had the right sign in 24, and was off by 0.26 eV (35%) on average. Most of the references are for a rigid face, where ours relaxes. That of H₂ on Ru is on the way in from the gas, where ours is a later saddle. No precursor was checked. RPBE has no dispersion term, so can put a state that dispersion binds, as it does a large adsorbed molecule, far too high. The methods' agreement is therefore also counted without it."}], "members": [{"member": "bare Ge(100), with buckled dimers (p(2×2))", "note": "Its own record lists a doubt.", "r²SCAN+rVV10": -1.86, "HSE06-D3(BJ)": -2.02, "rev-vdW-DF2": -1.5, "RPBE": 0.41}, {"member": "bare TiN(100)", "note": "Its own record lists a doubt.", "r²SCAN+rVV10": -4.51, "rev-vdW-DF2": -3.79, "RPBE": 0.03}, {"member": "bare anatase TiO₂(101)", "note": "Its own record lists a doubt. Its path starts with one bond already parted, for which no saddle was located.", "r²SCAN+rVV10": -2.59, "HSE06-D3(BJ)": -2.75, "rev-vdW-DF2": -2.08, "RPBE": 0.94, "ωB97M-V": -2.72}, {"member": "bare monoclinic HfO₂(-111)", "r²SCAN+rVV10": -4.03, "HSE06-D3(BJ)": -4.17, "rev-vdW-DF2": -3.31, "RPBE": -0.23, "ωB97M-V": -4.18}, {"member": "bare wurtzite ZnO(10-10)", "note": "Its own record lists a doubt.", "r²SCAN+rVV10": -3.75, "HSE06-D3(BJ)": -3.77, "rev-vdW-DF2": -3.05, "RPBE": -0.26, "ωB97M-V": -3.83}], "agreement": {"margin": 0.03, "all methods but RPBE": {"on_each_member's_sign": {"agree": 5, "disagree": 0}, "on_each_pair's_order": {"agree": 10, "disagree": 0}}, "all methods": {"on_each_member's_sign": {"agree": 2, "disagree": 2, "too_close_to_tell": 1}, "on_each_pair's_order": {"agree": 6, "disagree": 3, "too_close_to_tell": 1}}, "rev-vdW-DF2 against r²SCAN+rVV10": {"on_each_member's_sign": {"agree": 5, "disagree": 0}, "on_each_pair's_order": {"agree": 10, "disagree": 0}, "mean_difference": 0.602, "mean_absolute_difference_as_percent_of_the_mean_size": 18.0, "mean_absolute_difference_in_changes_between_members_as_percent_of_their_mean_size": 13.8}, "HSE06-D3(BJ) against r²SCAN+rVV10": {"on_each_member's_sign": {"agree": 4, "disagree": 0}, "on_each_pair's_order": {"agree": 6, "disagree": 0}, "mean_difference": -0.12, "mean_absolute_difference_as_percent_of_the_mean_size": 3.9, "mean_absolute_difference_in_changes_between_members_as_percent_of_their_mean_size": 5.7}, "ωB97M-V against r²SCAN+rVV10": {"on_each_member's_sign": {"agree": 3, "disagree": 0}, "on_each_pair's_order": {"agree": 3, "disagree": 0}, "mean_difference": -0.12, "mean_absolute_difference_as_percent_of_the_mean_size": 3.5, "mean_absolute_difference_in_changes_between_members_as_percent_of_their_mean_size": 4.9}, "RPBE against r²SCAN+rVV10": {"on_each_member's_sign": {"agree": 2, "disagree": 2, "too_close_to_tell": 1}, "on_each_pair's_order": {"agree": 6, "disagree": 3, "too_close_to_tell": 1}, "mean_difference": 3.53, "mean_absolute_difference_as_percent_of_the_mean_size": 105.3, "mean_absolute_difference_in_changes_between_members_as_percent_of_their_mean_size": 72.0}}}, {"quantity": "the reaction energy, in eV", "methods_and_checks": [{"for": ["bare Ge(100), with buckled dimers (p(2×2))", "bare anatase TiO₂(101)", "bare monoclinic HfO₂(-111)", "bare wurtzite ZnO(10-10)"], "about": "Plane-wave PAW DFT on slabs in the DFT code, with no zero-point terms. A learned potential proposed the structures, r²SCAN+rVV10 converged them, and any other method is a single point on those. This sort of step missed our check against measurements. Against 2 measured activation energies of water's and methanol's sticking on Si(001), with zero-point terms added, r²SCAN+rVV10 was off by 0.45 eV on average (123% of their mean size), and too low in each. On the same structures the error was 0.27 eV (74%) in HSE06-D3(BJ), 0.33 eV (92%) in rev-vdW-DF2, 0.15 eV (40%) in RPBE. An apparent activation energy of sticking is only a rough measure of the saddle's energy from the gas. No precursor was checked. RPBE has no dispersion term, so can put a state that dispersion binds, as it does a large adsorbed molecule, far too high. The methods' agreement is therefore also counted without it."}, {"for": ["bare TiN(100)"], "about": "Plane-wave PAW DFT on slabs in the DFT code, with no zero-point terms. A learned potential proposed the structures, r²SCAN+rVV10 converged them, and any other method is a single point on those. This sort of step missed our check against measurements. Against 10 barriers from the gas to the dissociation of H₂, CH₄ and NH₃ on elemental metals, derived from experiments, r²SCAN+rVV10 was off by 0.34 eV on average (55% of their mean size), and too low in 9. Of 24 differences over 0.3 eV between those cases, r²SCAN+rVV10 had the right sign in 24, and was off by 0.26 eV (35%) on average. Most of the references are for a rigid face, where ours relaxes. That of H₂ on Ru is on the way in from the gas, where ours is a later saddle. No precursor was checked. RPBE has no dispersion term, so can put a state that dispersion binds, as it does a large adsorbed molecule, far too high. The methods' agreement is therefore also counted without it."}], "members": [{"member": "bare Ge(100), with buckled dimers (p(2×2))", "note": "Its own record lists a doubt. In RPBE another of its products lies lower.", "r²SCAN+rVV10": -2.11, "HSE06-D3(BJ)": -2.26, "rev-vdW-DF2": -1.52, "RPBE": 0.8}, {"member": "bare TiN(100)", "note": "Its own record lists a doubt.", "r²SCAN+rVV10": -3.35, "rev-vdW-DF2": -2.64, "RPBE": 1.18}, {"member": "bare anatase TiO₂(101)", "note": "Its own record lists a doubt.", "r²SCAN+rVV10": -3.11, "HSE06-D3(BJ)": -3.29, "rev-vdW-DF2": -2.57, "RPBE": 0.31, "ωB97M-V": -3.22}, {"member": "bare monoclinic HfO₂(-111)", "note": "In RPBE another of its products lies lower.", "r²SCAN+rVV10": -4.0, "HSE06-D3(BJ)": -4.2, "rev-vdW-DF2": -3.26, "RPBE": -0.02, "ωB97M-V": -4.21}, {"member": "bare wurtzite ZnO(10-10)", "note": "Its own record lists a doubt.", "r²SCAN+rVV10": -3.63, "HSE06-D3(BJ)": -3.5, "rev-vdW-DF2": -2.96, "RPBE": -0.09, "ωB97M-V": -3.71}], "agreement": {"margin": 0.03, "all methods but RPBE": {"on_each_member's_sign": {"agree": 5, "disagree": 0}, "on_each_pair's_order": {"agree": 10, "disagree": 0}}, "all methods": {"on_each_member's_sign": {"agree": 1, "disagree": 3, "too_close_to_tell": 1}, "on_each_pair's_order": {"agree": 7, "disagree": 3}}, "rev-vdW-DF2 against r²SCAN+rVV10": {"on_each_member's_sign": {"agree": 5, "disagree": 0}, "on_each_pair's_order": {"agree": 10, "disagree": 0}, "mean_difference": 0.65, "mean_absolute_difference_as_percent_of_the_mean_size": 20.1, "mean_absolute_difference_in_changes_between_members_as_percent_of_their_mean_size": 12.1}, "HSE06-D3(BJ) against r²SCAN+rVV10": {"on_each_member's_sign": {"agree": 4, "disagree": 0}, "on_each_pair's_order": {"agree": 6, "disagree": 0}, "mean_difference": -0.1, "mean_absolute_difference_as_percent_of_the_mean_size": 5.1, "mean_absolute_difference_in_changes_between_members_as_percent_of_their_mean_size": 16.5}, "ωB97M-V against r²SCAN+rVV10": {"on_each_member's_sign": {"agree": 3, "disagree": 0}, "on_each_pair's_order": {"agree": 3, "disagree": 0}, "mean_difference": -0.133, "mean_absolute_difference_as_percent_of_the_mean_size": 3.7, "mean_absolute_difference_in_changes_between_members_as_percent_of_their_mean_size": 14.6}, "RPBE against r²SCAN+rVV10": {"on_each_member's_sign": {"agree": 1, "disagree": 3, "too_close_to_tell": 1}, "on_each_pair's_order": {"agree": 7, "disagree": 3}, "mean_difference": 3.68, "mean_absolute_difference_as_percent_of_the_mean_size": 113.5, "mean_absolute_difference_in_changes_between_members_as_percent_of_their_mean_size": 88.4}}}]}